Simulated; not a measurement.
{"formula": "C18H13NO4", "space_group": "P-1", "property": "relaxed structure and formation energy", "method": {"name": "r²SCAN+rVV10", "program": "dft", "known_error": "On molecular and organic crystals with hydrogen in our tests, none with a Hubbard U, it put 14 formation energies 0.1 eV per atom below their measured enthalpies, and made volumes 5% too small, on average. Its competing phases and elements may have used any of our builds. Put on one zero, their energies agreed within 0.13 meV per atom in nine of ten, but about one magnetic run in fifty ended in another state."}, "notes": ["The hull is built from a list of measured and predicted phases of these elements, in the same method. Most of those were relaxed by a learned potential and then loosely by DFT, which in a few left the potential's cell as it was.", "The formation energy leaves out zero-point energy, which matters with so much hydrogen.", "The cohesive energy is relative to free atoms, and not to free molecules.", "An organic compound can lie far above the hull and still keep, since its bonds change only over high barriers.", "The groups are judged by their atoms' distances, and leave out bonds to metals.", "A label such as C1 counts that element's sites, in the structure's order.", "The formation energy is relative to graphite, H₂ molecules, O₂ molecules and N₂ molecules.", "Our list of phases has no other structure of this formula, so none was compared.", "In a crystal of molecules, the gap in r²SCAN+rVV10 was typically 35 to 45% narrower than by G₀W₀ in our tests."], "structure": {"cell": {"a": 7.185, "b": 9.555, "c": 10.394, "alpha": 73.98, "beta": 83.62, "gamma": 75.84}, "sites": [["C", "2i", 0.0145, 0.0536, 0.1681], ["C", "2i", 0.0526, 0.821, 0.9328], ["C", "2i", 0.0701, 0.6119, 0.0886], ["C", "2i", 0.1004, 0.0498, 0.7928], ["C", "2i", 0.2027, 0.789, 0.5433], ["C", "2i", 0.2241, 0.7958, 0.9964], ["C", "2i", 0.2317, 0.6576, 0.0982], ["C", "2i", 0.2289, 0.6284, 0.5466], ["C", "2i", 0.275, 0.0271, 0.8521], ["C", "2i", 0.2653, 0.3109, 0.5089], ["C", "2i", 0.2983, 0.4376, 0.4137], ["C", "2i", 0.2959, 0.1793, 0.4681], ["C", "2i", 0.3386, 0.9006, 0.9542], ["C", "2i", 0.3466, 0.6746, 0.3056], ["C", "2i", 0.3569, 0.4332, 0.2821], ["C", "2i", 0.3552, 0.1741, 0.3371], ["C", "2i", 0.3823, 0.5837, 0.1987], ["C", "2i", 0.3838, 0.3031, 0.242], ["H", "2i", 0.0166, 0.5153, 0.144], ["H", "2i", 0.0512, 0.1521, 0.7165], ["H", "2i", 0.1517, 0.0348, 0.2107], ["H", "2i", 0.116, 0.8627, 0.4609], ["H", "2i", 0.1362, 0.8039, 0.6394], ["H", "2i", 0.2225, 0.3132, 0.6112], ["H", "2i", 0.2756, 0.0785, 0.5422], ["H", "2i", 0.3424, 0.8187, 0.5282], ["H", "2i", 0.3606, 0.1106, 0.8186], ["H", "2i", 0.3391, 0.4628, 0.8032], ["H", "2i", 0.3826, 0.069, 0.3098], ["H", "2i", 0.4272, 0.3031, 0.1388], ["H", "2i", 0.4728, 0.8829, 1.001], ["O", "2i", 0.0409, 0.2917, 0.0113], ["O", "2i", 0.2042, 0.5337, 0.6497], ["O", "2i", 0.3708, 0.7987, 0.2892], ["O", "2i", 0.4368, 0.4134, 0.8689], ["N", "2i", 0.283, 0.5848, 0.4277]], "relaxed_in": "r²SCAN+rVV10", "before_relaxation": {"source": "a measured one from the Crystallography Open Database", "space_group": "P-1", "cell": {"a": 7.59, "b": 9.686, "c": 10.404, "alpha": 74.14, "beta": 83.65, "gamma": 78.77}, "sites": [["C", "2i", 0.0016, 0.0626, 0.1637], ["C", "2i", 0.0609, 0.8167, 0.9363], ["C", "2i", 0.0816, 0.608, 0.089], ["C", "2i", 0.1039, 0.0433, 0.7961], ["C", "2i", 0.2013, 0.7708, 0.5548], ["C", "2i", 0.2206, 0.7984, 0.9966], ["C", "2i", 0.232, 0.6608, 0.0979], ["C", "2i", 0.237, 0.6153, 0.5523], ["C", "2i", 0.267, 0.0281, 0.8534], ["C", "2i", 0.2809, 0.3076, 0.5004], ["C", "2i", 0.306, 0.4373, 0.409], ["C", "2i", 0.3123, 0.1828, 0.4539], ["C", "2i", 0.3281, 0.907, 0.9538], ["C", "2i", 0.3392, 0.6777, 0.3075], ["C", "2i", 0.358, 0.4414, 0.2757], ["C", "2i", 0.3638, 0.1862, 0.3239], ["C", "2i", 0.3733, 0.5939, 0.1966], ["C", "2i", 0.3846, 0.3161, 0.2322], ["H", "2i", 0.0549, 0.5197, 0.1425], ["H", "2i", 0.0661, 0.1269, 0.7295], ["H", "2i", 0.1098, 0.0536, 0.202], ["H", "2i", 0.1264, 0.8268, 0.4835], ["H", "2i", 0.1412, 0.7799, 0.6391], ["H", "2i", 0.2446, 0.3041, 0.5894], ["H", "2i", 0.2974, 0.0943, 0.5136], ["H", "2i", 0.3131, 0.8062, 0.5436], ["H", "2i", 0.3363, 0.1013, 0.823], ["H", "2i", 0.359, 0.447, 0.818], ["H", "2i", 0.3853, 0.1004, 0.2965], ["H", "2i", 0.4161, 0.3191, 0.1426], ["H", "2i", 0.4364, 0.8979, 0.9918], ["O", "2i", 0.0255, 0.3011, 0.007], ["O", "2i", 0.224, 0.5163, 0.6534], ["O", "2i", 0.3565, 0.8017, 0.2941], ["O", "2i", 0.4559, 0.3894, 0.8736], ["N", "2i", 0.2872, 0.5805, 0.4287]]}}, "values": {"formation_energy_eV_per_atom": -0.187, "energy_above_hull_meV_per_atom": 229, "cohesive_energy_eV_per_atom": 5.33, "band_gap_eV": 2.85, "gap_is_direct": false, "least_direct_gap_eV": 2.9, "density_g_per_cm3": 1.54, "volume_Å3_per_atom": 9.23, "magnetic_order": "none", "covalent_groups_of_non_metals_per_formula_unit": {"C18H13NO4": 1}, "dimensions_of_bonding": 0, "is_polar": false, "nearest_neighbours_Å": {"H–O": 0.97, "C–H": 1.08, "C–O": 1.2, "C–C": 1.36, "C–N": 1.4}, "neighbours": {"C1, C4, C9, C10, C12, C13, C16 and C18": "1 H at 1.08 Å and 2 C at 1.38 to 1.40 Å (C–C–C 116 to 122°)", "C2": "1 O at 1.37 Å and 2 C at 1.38 and 1.40 Å", "C3": "1 H at 1.08 Å, 1 C at 1.36 Å and 1 O at 1.36 Å (C–C–O 112°)", "C5": "3 H at 1.09 Å and 1 C at 1.49 Å", "C6, C7 and C15": "3 C at 1.36 to 1.50 Å", "C8 and C14": "1 O at 1.20 to 1.22 Å, 1 N at 1.40 to 1.42 Å and 1 C at 1.49 to 1.55 Å", "C11": "2 C at 1.39 Å and 1 N at 1.43 Å", "C17": "1 O at 1.41 Å and 3 C (1 at 1.49, 1 at 1.50 and 1 at 1.55 Å)", "H1, H2, H3, H4, H5, H6, H7, H8, H9, H11, H12 and H13": "1 C at 1.08 to 1.09 Å", "H10": "1 O at 0.97 Å, facing 1 O at 1.84 Å (O–H···O 165°)", "O1": "2 C at 1.36 and 1.37 Å (106° apart)", "O2 and O3": "1 C at 1.20 to 1.22 Å", "O4": "1 H at 0.97 Å and 1 C at 1.41 Å", "N": "3 C (1 at 1.40, 1 at 1.42 and 1 at 1.43 Å)"}, "lowest_mixture_of_other_formulas": [{"formula": "C", "share_of_atoms": 0.486}, {"formula": "H2O", "space_group": "R-3", "share_of_atoms": 0.25, "formation_energy_eV_per_atom": -1.067, "structure_is_from": "the Materials Project"}, {"formula": "NH3·H2O", "space_group": "Pbca", "share_of_atoms": 0.194, "formation_energy_eV_per_atom": -0.675}, {"formula": "CH4", "space_group": "I-43m", "share_of_atoms": 0.069, "formation_energy_eV_per_atom": -0.258, "structure_is_from": "the Materials Project"}], "energy_above_that_mixture_meV_per_atom": 229}, "measured": ["Measured at an unlisted temperature: a = 7.590 Å, b = 9.686 Å, c = 10.404 Å, α = 74.14°, β = 83.65° and γ = 78.77° (Acta Crystallographica E, 2001; COD 2200694). The relaxed volume is 7.8% smaller. In the measured cell, the relaxed fractional coordinates put every atom but H within 0.25 Å of its measured place, and every H within 0.37 Å. A measured place of H is often rough, above all where it was found with X-rays, which hardly see H and put it too near the atom that it is bonded to."], "notes_on_the_results": {"notes": ["DFT reaches this structure both by itself and after a learned potential has taken the relaxation's first steps. No distortion of lower symmetry was looked for, except any that an order of spins or orbitals brings, so the crystal may be unstable against one.", "Its volume ends 8% smaller than in the measured structure from which it began. The calculation leaves out thermal and zero-point expansion.", "The strongest bonds, judged by their lengths, form separate C₁₈H₁₃O₄N groups, and the shortest contact between those is H–O at 1.84 Å. Between atoms other than H it is O–O at 2.79 Å.", "No moments survive from a start with parallel spins.", "The band gap is indirect, from the zone-boundary point k = (0.5, 0, 0.5) to Γ. The least direct gap lies at Γ. Here k is in the reciprocal axes of the conventional cell."]}, "run_times": {"relaxation_and_ground_state": ["The learned potential PET-MAD, first guess at the structure, which DFT may not use (72 atoms): 61 s on 4 vCPUs (AMD EPYC).", "r²SCAN+rVV10 single point, 2 runs (72 atoms, 12 k-points, spin-polarised): 18 s each on 16 vCPUs (Intel Xeon).", "r²SCAN+rVV10 relaxation, 6 runs (72 atoms): from 14 s (12 k-points, 2 steps) to 49 s (72 k-points, 2 steps) on 16 vCPUs (Intel Xeon), summing to 3.5 min.", "r²SCAN+rVV10 single point with band energies, 2 runs (72 atoms, 18 k-points): 43 s (bands at 22 k-points) and 49 s (bands at 95 k-points) on 16 vCPUs (Intel Xeon).", "Together these used 95 vCPU-minutes."]}}